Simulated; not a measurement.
{"formula": "RbAlTe2", "space_group": "I4/mcm", "property": "spin–orbit splittings at the band edges", "method": {"name": "r²SCAN with spin–orbit coupling", "program": "dft", "known_error": "In our tests on 11 semiconductors with no atom heavier than tellurium, r²SCAN's split-off energies were typically 5% under the measured ones (in Carrier and Wei, arXiv:cond-mat/0403409), while its gaps are usually too narrow, and its spin splittings have had only one test against measurement (Sakano et al., arXiv:1205.3005)."}, "notes": ["The bands, and so the gap, were made self-consistent with spin–orbit coupling, with no atom moved.", "The crystal has an inversion, which with time reversal keeps every level twofold, so no band's spins are split.", "Coordinates of k are in the reciprocal axes of the conventional cell.", "The remaining notes are on the crystal's structure and ground state.", "The gap in r²SCAN+rVV10 is typically 20 to 30% too narrow, by our tests.", "With spin–orbit coupling a gap in r²SCAN+rVV10 is usually too narrow, so it needn't be nearer the real one than the gap without."], "values": {"r²SCAN_gap_without_the_coupling_eV": 2.24, "r²SCAN_gap_with_the_coupling_eV": 1.99, "valence_top_at": "Γ", "conduction_bottom_at": "zone-boundary point k = (1, 0, 0)", "valence_spin_splitting_meV": 0, "valence_spin_splitting_coefficient_α_eV_Å": 0, "conduction_spin_splitting_meV": 0, "conduction_spin_splitting_coefficient_α_eV_Å": 0}, "structure": {"cell": {"a": 8.787, "c": 6.982}, "sites": [["Rb", "4a", 0, 0, 0.25], ["Al", "4b", 0, 0.5, 0.25], ["Te", "8h", 0.1605, 0.6605, 0]], "relaxed_in": "r²SCAN+rVV10", "starting_structure": "a calculated one, made by putting other elements into a structure from the Materials Project or the Crystallography Open Database and relaxing it with the learned potential PET-OMat"}, "ground_state": {"method": "r²SCAN+rVV10", "program": "dft", "energy_above_hull_meV_per_atom": 0, "magnetic_order": "none"}, "notes_on_the_results": {"notes": ["Without the coupling, neither edge is a threefold level that lies clear of the other bands, so no split-off energy is given."]}, "run_times": {"this_property": ["r²SCAN single point, 2 runs (8 atoms): 9 s (32 k-points) and 12 s (192 k-points) on 4 vCPUs (Intel Xeon).", "r²SCAN single point with band energies, 2 runs (8 atoms, 32 k-points): 13 s (bands at 36 k-points) and 13 s (bands at 12 k-points) on 4 vCPUs (Intel Xeon).", "r²SCAN+SOC single point with band energies (8 atoms, 32 k-points, with a search for the band edges over many further k-points): 5 s on 16 vCPUs (AMD EPYC).", "Together these used 4.5 vCPU-minutes."]}}